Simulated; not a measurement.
{"formula": "LaPd4Al8", "space_group": "I4/mmm", "property": "Bader charges", "method": {"name": "r²SCAN, with Bader's analysis of the density", "program": "our DFT code", "known_error": "In our tests on over 100 crystals, our DFT code's and VASP's mean charges of an element differed by 0.01 e in the median, and by about 0.3 e at most, in perchlorates, where our DFT code's match a calculation with all the electrons."}, "notes": ["Sites are numbered by element in the order of the structure's list, and are given only where an element's atoms differ by 0.05 e or more.", "A Bader charge is not an oxidation state: in a salt it's usually smaller, and in an alloy it also counts how the atoms share the space.", "Our own script averages the atoms' charges, and gives any maximum of the density on a bond between two like atoms of a non-metal or metalloid to those atoms.", "Electrons between the atoms, as in an electride, count as an atom's unless the density has a maximum there."], "structure": {"cell": {"a": 8.914, "c": 5.4}, "sites": [["La", "2a", 0, 0, 0], ["Pd", "8f", 0.25, 0.25, 0.25], ["Al", "8i", 0.3504, 0, 0], ["Al", "8j", 0.2753, 0.5, 0]], "relaxed_in": "r²SCAN", "starting_structure": "a calculated one from the Alexandria database"}, "values": {"mean_charges_e": {"La": 1.35, "Pd": -2.17, "Al": 0.92}, "charges_of_unlike_sites_e": {"Al1": 0.7, "Al2": 1.14}, "mean_basin_volumes_Å3": {"La": 21.1, "Pd": 24.4, "Al": 12.0}}, "ground_state": {"method": "r²SCAN", "program": "our DFT code", "energy_above_hull_meV_per_atom": 37, "magnetic_order": "none"}, "run_times": {"this_property": ["Our DFT code, r²SCAN single point with Bader charges (13 atoms, 384 k-points): 34 s on 4 vCPUs (AMD EPYC)."]}}